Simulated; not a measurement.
{"formula": "Hf2Fe2Ir2GaAl", "space_group": "P-4m2", "property": "Mössbauer parameters", "of": {"nucleus": "57Fe"}, "method": {"name": "r²SCAN", "program": "dft", "known_error": "In our tests its isomer shifts missed 37 measured ones by 0.07 mm/s on average, and its splittings were typically a quarter off, but far more in FeSi, FeP and FeSe and where d orbitals are nearly degenerate."}, "notes": ["The parameters are for atoms at rest. Velocities are for the γ ray of 14.41 keV. The splitting has the sign of eQVzz, for the excited level's tabulated quadrupole moment Q of +160 mb (Stone, IAEA, INDC(NDS)-0833, 2021).", "The isomer shift is against α-iron, at room temperature, from the density at the nucleus by a straight line that is fitted to the measured shifts of 37 sites.", "Spin–orbit coupling is left out, which can move the gradients at and beside Hf and Ir. In our tests it moved some heavy elements' by next to nothing, and Bi's in Bi₂Se₃ by over half.", "Where the asymmetry is near 1, the signs and Vzz's axis say little.", "The remaining notes are on the crystal's structure and ground state.", "r²SCAN puts the magnetic metals Cr, Fe and Co too low in energy beside many of their compounds, so one that has been made can seem unstable, most of all where that element is among its competing phases.", "In an intermetallic compound, boride, carbide or silicide of a transition metal, the gap in r²SCAN can be too wide as well as too narrow."], "values": {"sites": {"Fe": {"isomer_shift_mm_per_s": 0.39, "quadrupole_splitting_mm_per_s": 0.01, "Vzz_1e21_V_per_m2": 0.074, "asymmetry": 0.89, "Vzz_axis": "at right angles to c"}}}, "structure": {"cell": {"a": 4.347, "c": 6.148}, "sites": [["Hf", "1a", 0, 0, 0], ["Hf", "1c", 0.5, 0.5, 0.5], ["Fe", "2g", 0, 0.5, 0.2509], ["Ir", "2g", 0, 0.5, 0.7474], ["Ga", "1b", 0.5, 0.5, 0], ["Al", "1d", 0, 0, 0.5]], "relaxed_in": "r²SCAN", "starting_structure": "a calculated one from the Open Quantum Materials Database"}, "ground_state": {"method": "r²SCAN", "program": "dft", "energy_above_hull_meV_per_atom": 103, "magnetic_order": "none"}, "notes_on_the_results": {"notes": ["By Löwdin's projections, Fe's d orbitals hold 7.03 electrons, and dxy + dx²−y² − (dxz + dyz)/2 − dz² is 0.00, with z along the axis of Vzz. These counts move charge from anions to cations, so they compare only between sites with like neighbours, and to about 0.03 electron. A positive imbalance makes Vzz more positive, but uneven p orbitals, which aren't counted, often outweigh it."]}, "run_times": {"this_property": ["r²SCAN single point with electric field gradients (8 atoms, 360 k-points): 25 s on 4 vCPUs (AMD EPYC).", "r²SCAN single point (8 atoms, 360 k-points): 29 s on 4 vCPUs (AMD EPYC).", "Together these used 3.6 vCPU-minutes."]}}